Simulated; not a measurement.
{"formula": "Rb2FePu3O12", "space_group": "C2/m", "property": "band gap", "method": {"name": "HSE06, without phonons or spin–orbit coupling", "program": "dft", "known_error": "We have no test on such magnets, and in our tests on four magnetic dioxides of actinides HSE06 missed the measured gap by 0.3 eV on average."}, "notes": ["Spin–orbit coupling, which is left out, splits a partly filled f shell, and may change this gap markedly.", "Coordinates of k are in the reciprocal axes of the conventional cell.", "The remaining notes are on the crystal's structure and ground state.", "A partly filled 5f shell has several states in r²SCAN, and a calculation can end in one that is up to 0.1 eV per atom above the lowest, with another gap and another ranking of the magnetic orders. An order of the 5f electrons can distort a crystal far more here than it really does: in our tests it strained a cubic one by 3.5%.", "r²SCAN puts the filled 5f levels of plutonium too high and the empty ones too low, so the real gap may be much wider than r²SCAN's, as it was by 1.5 to 2 eV in our tests of three dioxides.", "r²SCAN can choose the wrong magnetic order, or give one to a crystal that really has none."], "caution": "The crystal's structure or ground state is in some doubt; see the notes after the results.", "values": {"band_gap_eV": 2.16, "gap_type": "direct", "valence_top_at": "zone-boundary point k = (1, 0, −0.5)", "conduction_bottom_at": "zone-boundary point k = (1, 0, −0.5)", "least_direct_gap_eV": 2.16, "band_gap_with_spin_orbit_eV": null}, "structure": {"cell": {"a": 12.404, "b": 7.784, "c": 7.409, "beta": 121.16}, "sites": [["Rb", "4i", 0.3577, 0, 0.6059], ["Fe", "2a", 0, 0, 0], ["Pu", "2c", 0, 0, 0.5], ["Pu", "4e", 0.25, 0.25, 0], ["O", "4i", 0.0548, 0, 0.2929], ["O", "4i", 0.3249, 0, 0.0711], ["O", "8j", 0.127, 0.184, 0.0633], ["O", "8j", 0.1283, 0.1832, 0.6631]], "relaxed_in": "r²SCAN", "starting_structure": "a calculated one from the Alexandria database"}, "ground_state": {"method": "r²SCAN", "program": "dft", "energy_above_hull_meV_per_atom": 79, "band_gap_eV": 0.79, "band_gap_with_spin_orbit_eV": 0.59, "magnetic_order": "ferromagnetic"}, "notes_on_the_results": {"notes": ["Both edges belong to the majority spin.", "HSE06 with spin–orbit coupling isn't set up here for magnets. The change that the coupling makes in r²SCAN would leave a gap of 1.95 eV, but what it does to this partly filled shell there needn't hold in HSE06.", "The remaining notes are on the crystal's structure and ground state.", "The crystal's relaxation began in space group R-3m with 18 atoms in the primitive cell, and didn't keep that symmetry.", "The ground state's moments on plutonium are the spins alone, without the orbital moments that spin–orbit coupling brings. The real moments on plutonium, and their order, may be quite different, or they may vanish."]}, "run_times": {"this_property": ["HSE06 single point with band energies, 2 runs (18 atoms, 3×3×3 k-mesh, bands at 8 k-points, spin-polarised): 9.9 to 11 min each on 16 vCPUs.", "PBEsol+U single point, 2 runs (18 atoms, 2×2×2 k-mesh, spin-polarised): 26 to 35 s each on 4 vCPUs (Intel Xeon).", "PBEsol+U search for the lowest filling of the orbitals (18 atoms, 2×2×2 k-mesh, spin-polarised, light settings): 5.4 min on 4 vCPUs (Intel Xeon).", "Together these used 6.1 vCPU-hours."]}}